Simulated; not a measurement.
{"formula": "Ti3NiPd3As4", "space_group": "Pm", "property": "plasma frequency and Fermi velocity", "method": {"name": "r²SCAN", "program": "The DFT code and BoltzTraP2 26.3.1", "known_error": "In our tests on 28 metals, its plasma frequencies missed the measured ones by 13% in the median and were mostly too high, most of all in the magnets Fe and FeSn, at 1.7 and 2.6 times the measured."}, "notes": ["BoltzTraP2 interpolated the bands from 2352 irreducible k-points. The sums over the Fermi surface are at 300 K, without spin–orbit coupling. The plasma frequency is Drude's, unscreened. All electrons are taken to have one mean free path λ, which isn't calculated. Correlations that make electrons heavier are left out."], "caution": "Some of these results are doubtful; see the notes after them.", "structure": {"cell": {"a": 6.334, "b": 3.772, "c": 7.454, "beta": 90.48}, "sites": [["Ti", "1a", 0, 0, 0], ["Ti", "1a", 0.4984, 0, 0.1237], ["Ti", "1b", 0.5816, 0.5, 0.5024], ["Ni", "1b", 0.673, 0.5, 0.872], ["Pd", "1a", 0.4122, 0, 0.7547], ["Pd", "1a", 0.8895, 0, 0.3861], ["Pd", "1b", 0.1851, 0.5, 0.2545], ["As", "1a", 0.3052, 0, 0.4387], ["As", "1a", 0.8103, 0, 0.707], ["As", "1b", 0.2756, 0.5, 0.9328], ["As", "1b", 0.777, 0.5, 0.1757]], "relaxed_in": "r²SCAN", "starting_structure": "a calculated one from the Open Quantum Materials Database"}, "values": {"plasma_frequency_eV": 0.96, "rms_fermi_velocity_1e5_m_per_s": 1.83, "resistivity_times_mean_free_path_1e-16_ohm_m2": 106, "lowest_plasma_frequency_eV": 0.7, "highest_plasma_frequency_eV": 1.12, "resistivity_times_mean_free_path_along_best_axis_1e-16_ohm_m2": 84.1, "resistivity_times_mean_free_path_along_worst_axis_1e-16_ohm_m2": 198}, "ground_state": {"method": "r²SCAN", "program": "dft", "energy_above_hull_meV_per_atom": 11, "magnetic_order": "none"}, "notes_on_the_results": {"notes": ["The plasma frequency is 1.12 eV at 22° from the normal to the bc plane, 1.01 along b and 0.70 at 18° from [10−1], with a root mean square of 0.96. On their own k-mesh, these sums have 0.17 states per eV and atom at the Fermi level.", "The resistivity times λ is 84.1 × 10⁻¹⁶ Ω m² at 21° from the normal to the bc plane, 88.1 along b and 198 at 19° from [10−1], with a harmonic mean of 106.", "In this method it has few carriers, whose number rests on a slight overlap of the bands, so these figures are only rough."]}, "run_times": {"this_property": ["r²SCAN single point with band energies, 8 runs (11 atoms, 240 k-points): from 21 s (bands at 120 k-points) to 62 s (bands at 1,176 k-points) on 16 vCPUs (AMD EPYC), summing to 5.5 min.", "BoltzTraP2, band interpolation and Boltzmann transport, 4 runs (11 atoms, 5 bands): from 4 s (120 irreducible k-points) to 24 s (2,352 irreducible k-points) on 4 vCPUs (AMD EPYC), summing to 39 s.", "Together these used 90 vCPU-minutes."]}}